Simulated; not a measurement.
{"fragment": "CCNH", "formula": "C2HN", "face": "Pt(111)", "about": "Part of a network of reactions for the thermal atomic layer deposition of Pt on itself. The slab was cut from the crystal at rev-vdW-DF2's lattice (a = 3.954 Å), and is 6.8 Å thick, with its lowest 50% of atoms held. In rev-vdW-DF2's tests of this slab with Cl, CO and an adatom, a finer k-mesh than the energies' moved an energy of adsorption by up to 0.02 eV (1.5%), a wider cell (where the site was the same) by 0.03 eV (1.7%), and more held layers by 0.04 eV (2.7%), where the percentages are of those energies' mean size.", "method": "Plane-wave PAW DFT. rev-vdW-DF2 made the structures and vibrations, from starts that learned potentials proposed, and r²SCAN+rVV10, optB88-vdW and RPBE are single points on those structures. optB88-vdW is close kin to rev-vdW-DF2, so their agreement shows little, and RPBE has no dispersion, so it binds large fragments too weakly. A star marks what is adsorbed. Each fragment is alone in its cell on a clean face, where a film that grows is crowded and rough. Energies are electronic, with no zero-point energy unless they say so. The slab is Pt76, with its lowest 38 atoms held, in a cell of 1.29 nm² by 25 Å, with a dipole correction. Its k-mesh is 2×2 shifted for structures and 3×3 shifted for energies, which are extrapolated from a Gaussian smearing of 0.2 eV. Each energy had a search for lower electronic states. rev-vdW-DF2's also tested for a magnet, and the other methods have spin only where it found one. Free molecules and solids were relaxed in rev-vdW-DF2 too, in cells and meshes of their own, and each method has one cutoff for them and the slab. Atoms count as bonded within 1.22 times the sum of their covalent radii plus 0.1 Å, and hollows of different stacking aren't told apart. Wavenumbers are with the slab held still, so by the reduced mass the stretch of a bond to one of its atoms is too low, by up to about half where that atom is much the lighter.", "search": "The learned potential PET-MAD relaxed 112 starts, which were made by docking it at random sites. It then tried 64 changes to the lowest. Another learned potential relaxed 144 more starts. DFT relaxed 4 of the proposed structures.", "known_errors": ["Against 9 binding energies of H, O and small molecules on Ru, Rh and Ir, derived from measurements, the mean absolute error was 0.33 eV (29% of the mean size) in rev-vdW-DF2, 0.49 (43%) in r²SCAN+rVV10, 0.33 (29%) in optB88-vdW and 0.29 (25%) in RPBE. In rev-vdW-DF2, all of them were too strong. RPBE's error is mostly that of NH₃ and two alkanes, which it binds too weakly or not at all. In rev-vdW-DF2, 7 differences between them of over 0.2 eV (0.61 on average) were 25% off, and 100% had the right sign. So rev-vdW-DF2 missed our pass mark (0.2 eV and 25%, with differences under 50% off and 85% right in sign). Trends between faces are barely tested. No measured case had a halogen, a precursor or a large ligand, or was on Mo or a compound.", "A random 75 early fragments were searched again, about three times as hard and from another seed. In rev-vdW-DF2 that found a state over 0.1 eV lower (3% of a mean formation energy) in 6 of them, by at most 0.8 eV. The larger ones among them had had about 50 to 65 starts on PET-MAD, where later ones have 112."], "formation_energy_eV": {"reaction": "2 CH4(g) + NH3(g) → CCNH* + 5 H2(g)", "rev-vdW-DF2": 3.37, "r²SCAN+rVV10": 3.59, "optB88-vdW": 3.41, "RPBE": 4.22, "range": "0.85 eV, 23% of their mean size (0.22 eV without RPBE)", "signs": "agree"}, "in_rev-vdW-DF2": {"bonded": "C to 3 Pt; C to 1 Pt", "bonds_to_the_slab_Å": {"C1–Pt(s)": [1.98, 1.98, 2.13], "C2–Pt(s)": [2.13]}, "own_bonds_Å": {"C1–C2": 1.4, "C2–N3": 1.24, "N3–H4": 1.02}, "bader_charge_e": -0.16, "bader_charges_e": {"C1": -0.18, "C2": 0.71, "N3": -1.11, "H4": 0.42}, "work_function_eV": {"clean": 5.95, "with_it": 5.77}, "d_band_centre_of_the_bonded_atoms_when_clean_eV": -2.18, "largest_move_of_a_slab_atom_Å": 0.22, "wavenumbers_cm-1": "80 149 299 373 417 473 570 683 936 1082 1820 3415", "poses_and_their_eV_above_it_on_the_structures_mesh": [["C to 3 Pt; C to 1 Pt", 0.0], ["C to 3 Pt; C to 1 Pt", 0.24]], "structure_Å": "C1 0.00 0.00 1.15; C2 -0.62 0.83 2.09; N3 -0.85 1.12 3.27; H4 -1.45 1.93 3.47; Pt(s) -0.73 -1.51 0.11; Pt(s) -1.12 1.50 0.14; Pt(s) 1.66 0.26 0.11"}, "run_times": ["a search for a fragment's poses with the learned potential PET-MAD (80 atoms): 337 s on 16 vCPUs (AMD EPYC).", "relaxations with a learned potential, and not DFT (80 atoms): 26 s on one shared H100.", "rev-vdW-DF2 relaxation of a slab, 5 runs (76 to 80 atoms): 85 to 284 s each on 16 vCPUs (AMD EPYC, Intel Xeon).", "rev-vdW-DF2 single point on a slab, with a search for lower electronic states, 3 runs (76 to 80 atoms): 26 to 1,327 s each on 16 vCPUs (AMD EPYC, Intel Xeon).", "r²SCAN+rVV10 single point on a slab, with a search for lower electronic states, 2 runs (76 to 80 atoms): 201 to 526 s each on 16 vCPUs (AMD EPYC, Intel Xeon).", "optB88-vdW single point on a slab, with a search for lower electronic states, 2 runs (76 to 80 atoms): 94 to 106 s each on 16 vCPUs (AMD EPYC).", "RPBE single point on a slab, with a search for lower electronic states, 2 runs (76 to 80 atoms): 88 to 108 s each on 16 vCPUs (AMD EPYC, Intel Xeon).", "rev-vdW-DF2 force constants of an adsorbate by finite differences in the DFT code (80 atoms): 1,680 s on 16 vCPUs (Intel Xeon)."]}